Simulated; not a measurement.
{"formula": "RbBeInBr4", "space_group": "P2_1/m", "property": "effective masses", "method": {"name": "r²SCAN+rVV10 without spin–orbit coupling or phonons, as the bare bands' conductivity masses, averaged over each edge's carriers at 300 K", "program": "The DFT code and BoltzTraP2 26.3.1", "known_error": "In our tests against HSE06 with spin–orbit coupling, r²SCAN's mean masses were 8% off for the electrons of 12 semiconductors and 13% off for the holes of nine, which were mostly too light."}, "notes": ["A carrier's mass is the harmonic mean over directions.", "The distance to the next band is the least at one k-point, among the states within 0.1 eV of the edge.", "Spin–orbit coupling on its heavy atoms can change the masses markedly.", "Spin–orbit coupling splits a degenerate valence top, and can make the holes' density-of-states mass lighter.", "Coordinates of k are in the reciprocal axes of the conventional cell.", "The remaining notes are on the crystal's structure and ground state.", "The gap of a halide in r²SCAN+rVV10 is typically 25 to 35% too narrow, by our tests."], "caution": "Some of these results are doubtful; see the notes after them.", "values": {"electron_mass_mₑ": 1.5, "electron_masses_by_direction_mₑ": {"along b": 0.95, "at 18° from a": 2.0, "at 18° from the normal to the ab plane": 2.3}, "electron_density_of_states_mass_mₑ": 1.5, "effective_density_of_conduction_states_at_300_K_per_cm3": 4.7e+19, "conduction_bottom_at": "zone-boundary point k = (0, 0, 0.5)", "distance_to_the_next_conduction_band_eV": 0.26, "hole_mass_mₑ": 1.6, "hole_masses_by_direction_mₑ": {"along b": 0.8, "at 2° from [101]": 1.7, "at 20° from [10−1]": 13}, "hole_density_of_states_mass_mₑ": 3.8, "effective_density_of_valence_states_at_300_K_per_cm3": 1.9e+20, "valence_top_at": "zone-boundary point k = (0, 0.5, 0.5)", "distance_to_the_next_valence_band_eV": 0.0}, "structure": {"cell": {"a": 6.873, "b": 7.102, "c": 9.366, "beta": 108.47}, "sites": [["Rb", "2e", 0.2083, 0.25, 0.0298], ["Be", "2e", 0.8228, 0.25, 0.2309], ["In", "2e", 0.2963, 0.25, 0.5788], ["Br", "2e", 0.5989, 0.25, 0.3511], ["Br", "2e", 0.6804, 0.25, 0.9841], ["Br", "4f", 0.0262, 0.0046, 0.2962]], "relaxed_in": "r²SCAN+rVV10", "starting_structure": "a calculated one from the Alexandria database"}, "ground_state": {"method": "r²SCAN+rVV10", "program": "dft", "energy_above_hull_meV_per_atom": 6, "magnetic_order": "none"}, "notes_on_the_results": {"notes": ["Two bands meet at the valence top, to within 5 meV.", "A check of the slopes at some points suggests that the interpolation makes the holes about 7% too light."]}, "run_times": {"this_property": ["r²SCAN+rVV10 single point with band energies, 6 runs (14 atoms, 24 k-points): from 7 s (bands at 42 k-points) to 24 s (bands at 320 k-points) on 16 vCPUs, summing to 90 s.", "r²SCAN+rVV10 single point with band energies (14 atoms, 24 k-points, bands at 1 k-point): 11 s on 4 vCPUs (Intel Xeon).", "BoltzTraP2, band interpolation and Boltzmann transport (14 atoms, 4 bands, 799 irreducible k-points): 19 s on 4 vCPUs (Intel Xeon).", "Together these used 26 vCPU-minutes."]}}